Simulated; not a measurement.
{"formula": "ZnCr3O(PO4)3", "space_group": "P2_1/m", "property": "Bader charges", "method": {"name": "r²SCAN+U (U = 1 eV on Cr), with Bader's analysis of the density", "program": "our DFT code", "known_error": "In our tests on over 100 crystals, our DFT code's and VASP's mean charges of an element differed by 0.01 e in the median, and by about 0.3 e at most, in perchlorates, where our DFT code's match a calculation with all the electrons."}, "notes": ["Sites are numbered by element in the order of the structure's list, and are given only where an element's atoms differ by 0.05 e or more.", "A Bader charge is not an oxidation state: in a salt it's usually smaller, and in an alloy it also counts how the atoms share the space.", "Our own script averages the atoms' charges, and gives any maximum of the density on a bond between two like atoms of a non-metal or metalloid to those atoms.", "The remaining notes are on the crystal's structure and ground state.", "In our tests on oxides, the gap in r²SCAN with a U missed measured ones by 0.5 eV on average, and was about as often too wide as too narrow.", "r²SCAN+U can choose the wrong magnetic order, or give one to a crystal that really has none."], "caution": "The crystal's structure or ground state is in some doubt; see the notes after the results.", "structure": {"cell": {"a": 7.28, "b": 6.216, "c": 10.377, "beta": 100.33}, "sites": [["Zn", "2e", 0.3761, 0.25, 0.8545], ["Cr", "2a", 0, 0, 0], ["Cr", "2e", 0.364, 0.25, 0.2023], ["Cr", "2e", 0.7665, 0.25, 0.4466], ["P", "2e", 0.2137, 0.25, 0.4832], ["P", "2e", 0.6937, 0.25, 0.1238], ["P", "2e", 0.7258, 0.25, 0.7686], ["O", "2e", 0.0108, 0.25, 0.4096], ["O", "2e", 0.1231, 0.25, 0.0954], ["O", "2e", 0.343, 0.25, 0.3815], ["O", "2e", 0.4941, 0.25, 0.0408], ["O", "2e", 0.6478, 0.25, 0.2615], ["O", "2e", 0.786, 0.25, 0.6384], ["O", "2e", 0.9027, 0.25, 0.8805], ["O", "4f", 0.2083, 0.5366, 0.8982], ["O", "4f", 0.2594, 0.0558, 0.5738], ["O", "4f", 0.3999, 0.5623, 0.2032]], "relaxed_in": "r²SCAN+U (U = 1 eV on Cr)", "starting_structure": "a calculated one from the Alexandria database"}, "values": {"mean_charges_e": {"Zn": 1.47, "Cr": 1.96, "P": 3.89, "O": -1.46}, "charges_of_unlike_sites_e": {"Cr1": 1.94, "Cr2": 1.94, "Cr3": 2.0, "O1": -1.45, "O2": -1.21, "O3": -1.49, "O4": -1.48, "O5": -1.47, "O6": -1.52, "O7": -1.48, "O8": -1.48, "O9": -1.49, "O10": -1.49}, "mean_basin_volumes_Å3": {"Zn": 11.1, "Cr": 8.1, "P": 2.8, "O": 14.3}}, "ground_state": {"method": "r²SCAN+U", "program": "our DFT code", "energy_above_hull_meV_per_atom": 73, "magnetic_order": "ferrimagnetic", "kind_of_order_is_decided_in_this_method": false}, "notes_on_the_results": {"notes": ["The remaining notes are on the crystal's structure and ground state.", "The magnetic order is undecided, since the lowest states are too close to rank with confidence.", "The gap depends on the order: in r²SCAN+U and on the same k-points, another state, with opposed spins and no net moment, has a gap that is 0.32 eV wider."]}, "run_times": {"this_property": ["Our DFT code, r²SCAN+U single point with Bader charges (40 atoms, 80 k-points, spin-polarised): 1.7 min on 16 vCPUs (AMD EPYC)."]}}